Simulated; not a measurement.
{"formula": "AgAlP2S6", "space_group": "Fdd2", "property": "point defect", "of": {"defect": "O on S's site", "site": ["S", "16b", 0.0297, 0.265, 0.6643]}, "method": {"name": "DD-RSH-CAM supercell at one k-point, with the atoms held where r²SCAN left them after a search in PBEsol, and corrected for its size", "program": "VASP 6.6.1, with our DFT code for the band gap and the permittivities, and pydefect 0.10.1 for the correction"}, "notes": ["VASP then ran DD-RSH-CAM on four of the defect's structures and on the perfect cell, with the atoms held. Those are the states that were stable in r²SCAN or might become so, and the hybrid hasn't tested any other charge. The valence-band top is the perfect cell's highest level, moved by r²SCAN's step from its k-point to the true top, and the gap of 3.9 eV is DD-RSH-CAM's by our DFT code. DD-RSH-CAM's share of exact exchange falls from 100% at short range to 20% at long range, which is the inverse of the crystal's electronic permittivity, and is half way between at 0.4 Å.", "An electron that might trap itself beside it wasn't sought. Only the nearest neighbours are listed, so longer bonds may be left out.", "The remaining notes are on the crystal's structure and ground state.", "r²SCAN puts Cu's and Ag's filled d levels too high, so such a compound's gap is typically 0.6 to 1.1 eV too narrow, and can close."], "caution": "Some of these results are doubtful; see the notes after them.", "structure": {"cell": {"a": 7.941, "b": 10.835, "c": 20.786}, "sites": [["Ag", "8a", 0, 0, 0], ["Al", "8a", 0, 0, 0.3304], ["P", "16b", 0.1132, 0.4408, 0.671], ["S", "16b", 0.0054, 0.2762, 0.8421], ["S", "16b", 0.0205, 0.2442, 0.5043], ["S", "16b", 0.0297, 0.265, 0.6643]], "relaxed_in": "r²SCAN", "starting_structure": "a guess, made by putting other elements into another crystal's structure, and relaxing or resizing it with learned potentials"}, "values": {"host_band_gap_eV": 3.9, "stable_charges": null, "transition_levels": [{"charges": "+1/0", "above_valence_band_eV": null, "below_conduction_band_eV": null}, {"charges": "0/-2", "above_valence_band_eV": null, "below_conduction_band_eV": null}]}, "ground_state": {"method": "r²SCAN", "program": "our DFT code", "energy_above_hull_meV_per_atom": 0, "magnetic_order": "none"}, "notes_on_the_results": {"notes": ["Charges from +2 to −2 were calculated, in a supercell of 60 atoms whose images lie 10.8 Å apart. There, at one mean-value k-point, away from Γ, VASP relaxed 18 defect structures with PBEsol, and then, with r²SCAN, the best at each charge that the defect held. A relaxation stops, often at its first step in the second functional, once it is predicted to gain under 4 meV more in the first or 8 meV in the second, and that gain is counted. One that runs out of steps may have up to 50 meV left. The size correction (after Kumagai and Oba) uses a static permittivity of 7.4 to 12.9 by axis. Of three sites it is on the one that is lowest at a charge of 0, by 0.05 and 0.07 eV in PBEsol. Its other charges were started only there, and on another site its levels may differ.", "The study in r²SCAN has these doubts. At a charge of −2, but for the move of the conduction-band bottom to HSE06's, electrons are bound hardly more deeply than in the perfect crystal, if at all, and may lie on the host. So that charge isn't counted. A hole traps itself beside it by 0.36 eV, and in the perfect crystal by perhaps 0.26 eV, so the defect hardly binds it, and the energy and levels at a charge of +1 aren't counted. Whether a charge more negative than 0 is stable isn't known, since that turns on an energy that this method can't give. The hybrid ran only on its structures, so a level beside a charge of +1 and −2 isn't settled here either.", "As the Fermi level rises through the gap, the defect's charge seems to go from +1 to 0, then −2. (+1/0) isn't settled, and came out 0.42 eV above the valence-band top and 3.48 eV below the conduction-band bottom. (0/−2) isn't settled, and came out 3.50 eV above the valence-band top and 0.40 eV below the conduction-band bottom. It takes more than one electron at once (negative U), and there the charge −1 lies 0.37 eV higher.", "Counting from the valence-band top, the study from r²SCAN's energies, in HSE06's gap of 3.2 eV, has (+1/0) at 0.36 eV; (0/−2) at 2.90 eV. That puts (+1/0) 2.80 eV and (0/−2) 0.26 eV below HSE06's conduction-band bottom. That study's energy at a charge of +1 isn't plain r²SCAN's, whose self-interaction tends to spread a carrier. The trapped hole's energy is taken from its orbital, as calculated in the same structure without that carrier. Not all of that study's levels are settled.", "At a charge of 0, it has 1 P at 1.57 Å and 1 Al at 1.89 Å, where S had 1 P at 2.02 Å, and lies 0.7 Å off the site. At a charge of +1, with one unpaired electron and 83% of the atoms' spin on one Ag and four S, it has 1 P at 1.56 Å and 1 Al at 1.87 Å, where S had 1 P at 2.02 Å, and lies 0.8 Å off the site. At a charge of −2, it has 1 P at 1.61 Å and 1 Al at 1.80 Å, where S had 1 P at 2.02 Å, and lies 0.9 Å off the site, and 2 Ag atoms have moved 0.7 to 0.9 Å towards the defect's site.", "At a charge of 0, DD-RSH-CAM leaves a force of 1.5 eV/Å, net of any in the perfect cell, on an atom, so that state might gain up to some tenths of an eV by relaxing. With self-interaction taken out, the study in r²SCAN traps a hole 0.36 eV from the valence-band top, at a charge of +1. Methods can differ by half an eV or more on such a carrier, even on one structure.", "At a charge of −2 at least one starting structure didn't settle, or rearranged the whole cell, and is left out.", "The remaining notes are on the crystal's structure and ground state.", "Only estimates put some other structures of this formula higher, so one may still be lower. They rest on stored DFT results in our DFT code's r²SCAN+rVV10, shifted by a fit to the scale of our DFT code's r²SCAN. Only the shift depends on structures that a learned potential relaxed."], "on_the_method": {"known_error": "This sort of defect wasn't checked systematically, but donors' levels deeper than 0.1 eV were 0.4 eV from measured ones on average, and anion vacancies' 0.2 eV."}}, "run_times": {"this_property": ["Our DFT code, r²SCAN DFPT permittivity and Born charges with their ground state (20 atoms, 32 k-points, further k-points of its own for the field's response): 85 s on 16 vCPUs (Intel Xeon).", "Our DFT code, RPA@r²SCAN dielectric matrix at one q-point with its ground state (20 atoms, 2 k-points, 1,865 empty bands, 150 eV screening cutoff): 2.3 min on 16 vCPUs (Intel Xeon).", "Our DFT code, DD-RSH-CAM single point (20 atoms, 32 k-points): 3.3 min on 16 vCPUs (Intel Xeon).", "Our DFT code, DD-RSH-CAM's screened stand-in single point with band energies (20 atoms, 32 k-points, bands at 1 k-point): 2.9 min on 16 vCPUs (Intel Xeon).", "Our DFT code, r²SCAN single point (20 atoms, 32 k-points): 20 s on 4 vCPUs (Intel Xeon).", "Our DFT code, HSE06 single point with band energies (20 atoms, 32 k-points, bands at 1 k-point): 3.0 min on 16 vCPUs (Intel Xeon).", "Our DFT code, r²SCAN single point with band energies (20 atoms, 63 k-points, bands at 4 k-points): 21 s on 4 vCPUs (Intel Xeon).", "Our DFT code, r²SCAN DFPT Γ-point phonons, permittivity and Born charges with their ground state (20 atoms, 32 k-points, further k-points of its own for the field's response): 69 s on 16 vCPUs (Intel Xeon).", "pydefect, finite-size charge corrections, 33 runs: 2 to 4 s each on 4 vCPUs (AMD EPYC), summing to 97 s.", "Its runs, timed or not, include those on the perfect crystal, and the semilocal search for the defect's structures."]}}